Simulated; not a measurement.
{"formula": "Li3VO4·6H2O", "space_group": "R3", "property": "piezoelectric response", "method": {"name": "r²SCAN, from the Berry phases and stresses of strained cells, the Born charges and the vibrations at Γ, at 0 K", "program": "dft", "known_error": "In our tests of r²SCAN on three crystals like wurtzite, d₃₃ was 2 to 20% from the measured one, and a soft crystal's coefficients, or those whose electrons' and atoms' parts largely cancel, can be much further off."}, "notes": ["The H nuclei's zero-point motion is left out, and can change the response greatly where a hydrogen bond is short or a group of atoms turns easily.", "The coefficients are the independent ones of one domain, in Voigt's notation, with x along a and y in the plane of a and b. e is for a held strain, and d for a free crystal. Both change sign in the inverted crystal.", "The remaining notes are on the crystal's structure and ground state.", "In a chromate or an alkali metal's vanadate, the gap in r²SCAN can be too wide, as four were by 15 to 23% in our tests."], "caution": "Some of these results are doubtful; see the notes after them.", "structure": {"cell": {"a": 9.581, "c": 8.663}, "sites": [["Li", "9b", 0.0385, 0.8146, 0], ["V", "3a", 0, 0, 0.564], ["O", "3a", 0, 0, 0.3662], ["O", "9b", 0.0102, 0.7609, 0.2242], ["O", "9b", 0.1646, 0.4624, 0.6022], ["O", "9b", 0.1822, 0.0344, 0.6323], ["H", "9b", 0.0017, 0.8491, 0.2767], ["H", "9b", 0.0854, 0.3462, 0.618], ["H", "9b", 0.1191, 0.781, 0.2553], ["H", "9b", 0.1726, 0.4724, 0.4873]], "relaxed_in": "r²SCAN", "starting_structure": "a calculated one from the Materials Project"}, "values": {"largest_longitudinal_e_C_per_m2": 0.08, "largest_longitudinal_d_pC_per_N": 2.1, "largest_shear_d_pC_per_N": 3.4, "size_of_hydrostatic_d_pC_per_N": 1.1, "largest_longitudinal_g_mV_m_per_N": 39.4, "largest_thickness_coupling_k2_percent": 0.2, "largest_shear_thickness_coupling_k2_percent": 0.4, "largest_clamped_film_e31f_C_per_m2": 0.1, "largest_harvesting_figure_GPa": 0.21, "e_C_per_m2": {"e11": -0.01, "e14": -0.01, "e15": -0.04, "e22": 0.04, "e31": -0.09, "e33": 0.03}, "d_pC_per_N": {"d11": -0.1, "d14": -0.9, "d15": -2.3, "d22": 1.2, "d31": -1.3, "d33": 1.6}, "elastic_constants_GPa": {"C11": 66.7, "C12": 37.2, "C13": 29.5, "C33": 65.7, "C44": 12.7, "C14": 2.1, "C15": 2.8}}, "ground_state": {"method": "r²SCAN", "program": "dft", "energy_above_hull_meV_per_atom": 5, "magnetic_order": "none"}, "notes_on_the_results": {"notes": ["The longitudinal e is largest in size along (x, y, z) = (0.82, 0.36, 0.45), at −0.08 C/m². Of that, −0.18 comes from the electrons with the atoms held, and +0.10 from the atoms' shifts, to which the vibration at 798 cm⁻¹ (45% O, 34% H and 21% V, by kinetic energy) gives +0.18.", "A plate's most nearly longitudinal thickness vibration has a coupling k² of up to 0.2%, with the plate's normal along (x, y, z) = (0.79, 0.39, 0.48). Along it, the static permittivity with the cell held is 5.9, and the stiffness against stretching is 66 GPa. A shear thickness vibration's k² is up to 0.4%, with the normal along (x, y, z) = (0.50, 0.21, 0.84). Its motion is along (x, y, z) = (0.82, 0.20, −0.54), with an e of 0.06 C/m² in size and a stiffness at zero field of 18.6 GPa. The static permittivity along that normal is 5.8.", "In a film that its substrate holds in the plane, the transverse coefficient e₃₁,f, which is the charge on its faces for a stretch in the plane, is up to 0.10 C/m² in size, with the film's normal along (x, y, z) = (0.04, 0.00, 1.00). With that normal, e₃₁,f is −0.10 C/m² for any stretch in the plane. Of the −0.10, −0.20 comes from the electrons with the atoms held, and +0.10 from the atoms' shifts, to which the vibration at 806 cm⁻¹ (38% O, 36% H and 24% V, by kinetic energy) gives +0.12. The harvesting figure e₃₁,f²/ε is up to 0.21 GPa, with the normal along (x, y, z) = (0.04, 0.00, 1.00), where the film's relative permittivity is 5.7.", "In size, the largest longitudinal d is 2.1 pC/N, along (x, y, z) = (0.82, 0.43, 0.38). The largest voltage coefficient g of a plate with electrodes on its faces, which is d over the free crystal's permittivity, both along its normal, is 39.4 mV m/N, along (x, y, z) = (0.82, 0.43, 0.39). The largest shear coefficient of any cut is 3.4 pC/N in size, with the field along (x, y, z) = (0.09, 0.82, 0.57), and the shear in the plane normal to the field. The hydrostatic coefficient, which is the polarisation that an equal pressure on all sides gives, is 1.1 pC/N in size. For a field along the polar axis, in whichever sense gives the larger result, the least of the three principal strain coefficients is −1.3 pC/N.", "No total e here reaches 0.1 C/m², and two programs' values can differ by 0.02 C/m², so e and the figures that follow from it are rough."]}, "run_times": {"this_property": ["r²SCAN DFPT Γ-point phonons, permittivity and Born charges with their ground state (26 atoms, 54 k-points, further k-points of its own for the field's response): 21 s on 16 vCPUs (AMD EPYC).", "r²SCAN single point with Berry-phase polarisation (26 atoms, 4×4×4 k-mesh): 13 s on 4 vCPUs (Intel Xeon).", "r²SCAN single point with Berry-phase polarisation, 4 runs (26 atoms, 4×4×4 k-mesh): 9 to 16 s each on 16 vCPUs (Intel Xeon), summing to 45 s.", "Together these used 18 vCPU-minutes."]}}